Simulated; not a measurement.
{"formula": "CsLa(SO4)2", "space_group": "P2_1/c", "property": "surface energy and band edges", "of": {"face": "(1 0 -2)", "termination": "O, with O at 0.36 Å, O at 0.72 Å and SO at 1.05 Å beneath it as cut"}, "method": {"name": "r²SCAN on a slab, with HSE06 for the band edges that are marked so", "program": "dft", "known_error": "In our tests on ten faces, ionisation energies were on average 0.4 eV off in HSE06 and 0.8 in r²SCAN, and up to 1.1 and 1.7 too low (MgO), and seven faces' affinities 0.3 and 0.4 eV off on average, and up to 0.9 and 1.2; the surface energy is untested."}, "notes": ["The band edges are the crystal's own, and leave out the face's states in the gap.", "The cut breaks 11.3 Cs–O (3.20 to 3.85 Å) and 7.6 La–O (2.55 to 2.78 Å) bonds per nm², for the two new faces together.", "The slab is bare and stoichiometric. A learned potential (PET-OMat) chose its cut and starting positions, from which r²SCAN relaxed it, with its middle held. A reconstruction may have been missed.", "The remaining notes are on the crystal's structure and ground state.", "The gap in r²SCAN is typically 20 to 30% too narrow, by our tests."], "values": {"surface_energy_J_per_m2": 0.3, "ionisation_energy_eV": 7.79, "electron_affinity_eV": 2.51, "ionisation_energy_hse06_eV": 8.68, "electron_affinity_hse06_eV": 1.05, "gap_at_face_eV": 4.76, "filled_surface_states_above_valence_top_eV": 0.41, "empty_surface_states_below_conduction_bottom_eV": 0.11, "tensile_surface_stress_averaged_over_directions_N_per_m": 0.6, "outer_atoms_move_out_from_slab_middle_A": {"O": 0.04}}, "structure": {"cell": {"a": 7.975, "b": 5.522, "c": 18.755, "beta": 113.56}, "sites": [["Cs", "4e", 0.0221, 0.2309, 0.3849], ["La", "4e", 0.4944, 0.687, 0.3632], ["S", "4e", 0.2965, 0.2336, 0.2535], ["S", "4e", 0.3483, 0.7566, 0.5213], ["O", "4e", 0.215, 0.0552, 0.7766], ["O", "4e", 0.2222, 0.2113, 0.1679], ["O", "4e", 0.2394, 0.5625, 0.5374], ["O", "4e", 0.264, 0.0095, 0.2886], ["O", "4e", 0.3, 0.7208, 0.9369], ["O", "4e", 0.3112, 0.5083, 0.0506], ["O", "4e", 0.457, 0.1882, 0.9369], ["O", "4e", 0.4981, 0.2185, 0.7809]], "relaxed_in": "r²SCAN", "starting_structure": "a measured one from the Crystallography Open Database", "slab": {"atoms": 144, "thickness_A": 21.5, "surface_cell": {"a": 5.52, "b": 19.16, "gamma": 90.0}}}, "ground_state": {"method": "r²SCAN", "program": "dft", "energy_above_hull_meV_per_atom": 0, "magnetic_order": "none"}, "notes_on_the_results": {"notes": ["Another cut of this face gives 0.27 J/m²."]}, "run_times": {"this_property": ["The learned potential PET-OMat, first guess at the structure, which DFT may not use (48 atoms): 11 s on 4 vCPUs (AMD EPYC).", "The learned potential PET-OMat, screening and relaxations of candidate slabs, 4 runs: from 3.8 min (at most 128 atoms, 1 face) to 21 min (at most 200 atoms, 5 faces) on 16 vCPUs, summing to 38 min.", "r²SCAN relaxation in a fixed cell, 10 runs (3 k-points, cell with vacuum): from 59 s (96 atoms, 8 steps) to 2.2 min (144 atoms, 7 steps) on 16 vCPUs (Intel Xeon), summing to 16 min.", "r²SCAN single point, 18 runs: from 16 s (96 atoms, 3 k-points, cell with vacuum) to 4.0 min (144 atoms, 8 k-points, cell with vacuum) on 16 vCPUs, summing to 25 min.", "r²SCAN single point with band energies, 6 runs: from 12 s (48 atoms, 12 k-points, bands at 1 k-point) to 13 min (144 atoms, 8 k-points, bands at 18 k-points, cell with vacuum) on 16 vCPUs (Intel Xeon), summing to 35 min.", "r²SCAN single point with band energies (48 atoms, 8 k-points, bands at 1 k-point): 22 s on 4 vCPUs (Intel Xeon).", "HSE06 single point with band energies (48 atoms, 8 k-points, bands at 5 k-points): 76 s on 32 vCPUs (Intel Xeon).", "HSE06 single point, 5 runs (96 atoms, 3 k-points, cell with vacuum): 73 s to 7.3 min each on 16 vCPUs, summing to 23 min.", "Together these used 37 vCPU-hours.", "These runs were for 5 cuts of its faces together."]}}